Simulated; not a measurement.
{"formula": "Sc2HfZrO", "space_group": "P4/mmm", "property": "plasma frequency and Fermi velocity", "method": {"name": "r²SCAN", "program": "The DFT code and BoltzTraP2 26.3.1", "known_error": "In our tests on 28 metals, its plasma frequencies missed the measured ones by 13% in the median and were mostly too high, most of all in the magnets Fe and FeSn, at 1.7 and 2.6 times the measured."}, "notes": ["BoltzTraP2 interpolated the bands from 1792 irreducible k-points. The sums over the Fermi surface are at 300 K, without spin–orbit coupling. The plasma frequency is Drude's, unscreened. All electrons are taken to have one mean free path λ, which isn't calculated. Correlations that make electrons heavier are left out.", "These are the figures of the magnetic order that is given, and can change much with that order."], "caution": "The crystal's structure or ground state is in some doubt; see the notes after the results.", "structure": {"cell": {"a": 4.399, "c": 4.735}, "sites": [["Sc", "2e", 0, 0.5, 0.5], ["Hf", "1a", 0, 0, 0], ["Zr", "1c", 0.5, 0.5, 0], ["O", "1d", 0.5, 0.5, 0.5]], "relaxed_in": "r²SCAN", "starting_structure": "a calculated one from the Alexandria database"}, "values": {"plasma_frequency_eV": 2.5, "rms_fermi_velocity_1e5_m_per_s": 2.41, "resistivity_times_mean_free_path_1e-16_ohm_m2": 21.9, "lowest_plasma_frequency_eV": 2.37, "highest_plasma_frequency_eV": 2.74, "resistivity_times_mean_free_path_along_best_axis_1e-16_ohm_m2": 20.9, "resistivity_times_mean_free_path_along_worst_axis_1e-16_ohm_m2": 22.4}, "ground_state": {"method": "r²SCAN", "program": "dft", "energy_above_hull_meV_per_atom": 102, "magnetic_order": "antiferromagnetic"}, "notes_on_the_results": {"notes": ["The plasma frequency is 2.37 eV in the ab plane and 2.74 along c, with a root mean square of 2.50. On their own k-mesh, these sums have 0.75 states per eV and atom at the Fermi level.", "The resistivity times λ is 22.4 × 10⁻¹⁶ Ω m² in the ab plane and 20.9 along c, with a harmonic mean of 21.9.", "The remaining notes are on the crystal's structure and ground state.", "DFT often gives a metal weak moments that the real one lacks, so this one's may not be real."]}, "run_times": {"this_property": ["r²SCAN single point with band energies, 10 runs (10 atoms, 486 k-points, spin-polarised): from 19 s (bands at 50 k-points) to 79 s (bands at 896 k-points) on 16 vCPUs, summing to 6.8 min.", "BoltzTraP2, band interpolation and Boltzmann transport, 5 runs (10 atoms): from 6 s (20 bands, 126 irreducible k-points) to 30 s (18 bands, 1,792 irreducible k-points) on 4 vCPUs (Intel Xeon), summing to 64 s.", "Together these used 1.9 vCPU-hours."]}}